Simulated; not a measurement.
{"formula": "C24H24Cu2N6O12", "space_group": "P-1", "property": "Bader charges", "method": {"name": "r²SCAN+rVV10, with Bader's analysis of the density", "program": "our DFT code", "known_error": "In our tests on over 100 crystals, our DFT code's and VASP's mean charges of an element differed by 0.01 e in the median, and by about 0.3 e at most, in perchlorates, where our DFT code's match a calculation with all the electrons."}, "notes": ["Sites are numbered by element in the order of the structure's list, and are given only where an element's atoms differ by 0.05 e or more.", "A Bader charge is not an oxidation state: in a salt it's usually smaller, and in an alloy it also counts how the atoms share the space.", "Our own script averages the atoms' charges, and gives any maximum of the density on a bond between two like atoms of a non-metal or metalloid to those atoms.", "The remaining notes are on the crystal's structure and ground state.", "Without a U, the gap in r²SCAN+rVV10 of a compound with moments on an open d shell can be several times too narrow.", "r²SCAN+rVV10 can choose the wrong magnetic order, or give one to a crystal that really has none."], "structure": {"cell": {"a": 6.805, "b": 9.641, "c": 10.166, "alpha": 72.27, "beta": 76, "gamma": 76.29}, "sites": [["N", "2i", 0.0012, 0.2411, 0.2649], ["N", "2i", 0.439, 0.3448, 0.3317], ["N", "2i", 0.5, 0.3848, 0.7904], ["H", "2i", 0.0133, 0.9992, 0.8471], ["H", "2i", 0.1106, 0.2203, 0.6975], ["H", "2i", 0.1562, 0.4803, 0.6008], ["H", "2i", 0.2108, 0.0282, 0.9118], ["H", "2i", 0.1871, 0.6956, 0.4986], ["H", "2i", 0.2145, 0.3879, 0.0833], ["H", "2i", 0.1764, 0.5634, 0.0791], ["H", "2i", 0.2261, 0.9494, 0.3575], ["H", "2i", 0.2724, 0.0404, 0.5506], ["H", "2i", 0.3639, 0.2385, 0.963], ["H", "2i", 0.4574, 0.9846, 0.1234], ["H", "2i", 0.4934, 0.1323, 0.3155], ["Cu", "2i", 0.3967, 0.5697, 0.8527], ["C", "2i", 0.078, 0.9728, 0.9424], ["C", "2i", 0.1534, 0.8073, 0.9784], ["C", "2i", 0.2016, 0.2543, 0.5937], ["C", "2i", 0.2263, 0.4009, 0.5397], ["C", "2i", 0.2804, 0.7136, 0.3945], ["C", "2i", 0.2943, 0.1545, 0.5134], ["C", "2i", 0.3071, 0.8555, 0.3171], ["C", "2i", 0.3449, 0.4434, 0.4068], ["C", "2i", 0.3754, 0.5958, 0.3368], ["C", "2i", 0.4144, 0.2039, 0.3831], ["C", "2i", 0.4342, 0.8747, 0.1861], ["C", "2i", 0.4684, 0.2485, 0.8631], ["O", "2i", 0.0587, 0.8632, 0.6393], ["O", "2i", 0.0715, 0.7241, 0.0878], ["O", "2i", 0.0883, 0.6272, 0.7414], ["O", "2i", 0.1553, 0.2169, 0.1709], ["O", "2i", 0.276, 0.4789, 0.0463], ["O", "2i", 0.3024, 0.7646, 0.8865]], "relaxed_in": "r²SCAN+rVV10", "starting_structure": "a measured one from the Crystallography Open Database"}, "values": {"mean_charges_e": {"N": -0.58, "H": 0.2, "Cu": 1.22, "C": 0.31, "O": -0.92}, "charges_of_unlike_sites_e": {"N1": 0.88, "N2": -1.31, "N3": -1.31, "H1": 0.06, "H2": 0.12, "H3": 0.13, "H4": 0.03, "H5": 0.13, "H6": 0.65, "H7": 0.66, "H8": 0.14, "H9": 0.11, "H10": 0.12, "H11": 0.08, "H12": 0.13, "C1": 0.01, "C2": 1.69, "C3": -0.03, "C4": -0.02, "C5": -0.01, "C6": -0.02, "C7": -0.02, "C8": 0.52, "C9": 0.51, "C10": 0.54, "C11": -0.02, "C12": 0.54, "O1": -0.54, "O2": -1.26, "O3": -0.6, "O4": -0.61, "O5": -1.26, "O6": -1.24}, "mean_basin_volumes_Å3": {"N": 10.0, "H": 4.8, "Cu": 10.0, "C": 9.4, "O": 15.4}}, "ground_state": {"method": "r²SCAN+rVV10", "program": "our DFT code", "energy_above_hull_meV_per_atom": 309, "magnetic_order": "antiferromagnetic"}, "notes_on_the_results": {"notes": ["The remaining notes are on the crystal's structure and ground state.", "Its volume ends 7% smaller than in the measured structure from which it began. The calculation leaves out thermal and zero-point expansion."]}, "run_times": {"this_property": ["Our DFT code, r²SCAN+rVV10 single point with Bader charges (68 atoms, 72 k-points, spin-polarised): 7.0 min on 16 vCPUs (Intel Xeon)."]}}